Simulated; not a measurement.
{"formula": "V5O9", "space_group": "P-1", "property": "plasma frequency and Fermi velocity", "method": {"name": "r²SCAN+U (U = 1 eV on V)", "program": "The DFT code and BoltzTraP2 26.3.1", "known_error": "In our tests on 28 metals, its plasma frequencies missed the measured ones by 13% in the median and were mostly too high, most of all in the magnets Fe and FeSn, at 1.7 and 2.6 times the measured."}, "notes": ["BoltzTraP2 interpolated the bands from 1106 irreducible k-points. The sums over the Fermi surface are at 300 K, without spin–orbit coupling. The plasma frequency is Drude's, unscreened. All electrons are taken to have one mean free path λ, which isn't calculated. Correlations that make electrons heavier are left out.", "These figures depend on the U, and this method can leave a real Mott insulator metallic.", "These are the figures of the magnetic order that is given, and can change much with that order.", "The remaining notes are on the crystal's structure and ground state.", "r²SCAN+U can choose the wrong magnetic order, or give one to a crystal that really has none."], "caution": "Some of these results are doubtful; see the notes after them.", "structure": {"cell": {"a": 5.5, "b": 6.962, "c": 8.404, "alpha": 70.55, "beta": 74.75, "gamma": 71.83}, "sites": [["V", "1a", 0, 0, 0], ["V", "1c", 0, 0.5, 0], ["V", "2i", 0.2659, 0.1833, 0.5754], ["V", "2i", 0.2782, 0.6776, 0.5833], ["V", "2i", 0.3599, 0.6634, 0.1963], ["V", "2i", 0.3593, 0.145, 0.2124], ["O", "2i", 0.0282, 0.688, 0.756], ["O", "2i", 0.0636, 0.7021, 0.4194], ["O", "2i", 0.0907, 0.696, 0.0788], ["O", "2i", 0.2526, 0.9631, 0.136], ["O", "2i", 0.2873, 0.996, 0.7943], ["O", "2i", 0.3113, 0.9643, 0.4647], ["O", "2i", 0.3719, 0.3498, 0.9772], ["O", "2i", 0.4086, 0.3488, 0.3269], ["O", "2i", 0.4189, 0.3678, 0.633]], "relaxed_in": "r²SCAN+U (U = 1 eV on V)", "starting_structure": "a measured one from the Crystallography Open Database"}, "values": {"plasma_frequency_eV": 0.46, "rms_fermi_velocity_1e5_m_per_s": 0.87, "resistivity_times_mean_free_path_1e-16_ohm_m2": 235, "lowest_plasma_frequency_eV": 0.23, "highest_plasma_frequency_eV": 0.65, "resistivity_times_mean_free_path_along_best_axis_1e-16_ohm_m2": 132, "resistivity_times_mean_free_path_along_worst_axis_1e-16_ohm_m2": 668, "spin_polarisation_of_current_percent": 100}, "ground_state": {"method": "r²SCAN+U", "program": "dft", "energy_above_hull_meV_per_atom": 1, "magnetic_order": "ferromagnetic"}, "notes_on_the_results": {"notes": ["The plasma frequency is 0.65 eV at 30° from the normal to the ac plane, 0.40 at 25° from a and 0.23 at 11° from the normal to the ab plane, with a root mean square of 0.46.", "The resistivity times λ is 132 × 10⁻¹⁶ Ω m² at 29° from the normal to the ac plane, 272 at 27° from a and 668 at 14° from c, with a harmonic mean of 235.", "The mean plasma frequency is 0.46 eV for the majority spin and 0.00 eV for the minority spin, which add in squares. In these sums the two spins have 0.11 and 0.00 states per eV and atom. With one relaxation time, the current's spin polarisation is 100%, in favour of the majority spin.", "In this method it has few carriers, whose number rests on a slight overlap of the bands, so these figures are only rough.", "The remaining notes are on the crystal's structure and ground state.", "The crystal comes out as a metal with its U, which suits insulators: a U favours moments, and an order of charges or orbitals that would open a gap can be missed."]}, "run_times": {"this_property": ["r²SCAN+U single point with band energies, 7 runs (28 atoms, 336 k-points, spin-polarised): from 3.4 min (bands at 404 k-points) to 8.0 min (bands at 320 k-points) on 16 vCPUs, summing to 36 min.", "BoltzTraP2, band interpolation and Boltzmann transport, 3 runs (28 atoms, 10 bands): from 4 s (148 irreducible k-points) to 8 s (1,106 irreducible k-points) on 4 vCPUs (Intel Xeon), summing to 17 s.", "Together these used 9.5 vCPU-hours."]}}